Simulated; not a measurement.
{"formula": "PtSe2", "space_group": "P-3m1", "property": "relaxed structure and ground state", "method": {"name": "rev-vdW-DF2", "program": "VASP 6.6.1", "in_general": "The crystal is relaxed with density functional theory in VASP, a plane-wave PAW code, using rev-vdW-DF2, a nonlocal van der Waals functional, with spin. DFT starts from a learned potential's guess (PET-MAD or PET-OMat) where that lies near the starting structure, and from the starting structure too where the guess goes far. A few collinear magnetic orders are tried wherever a moment survives, and the relaxation keeps the starting symmetry unless such an order lowers it. All this is at 0 K, for perfectly ordered crystals, without zero-point energy, spin–orbit coupling or a Hubbard U. VASP gives the energies, forces and stresses, and our own optimiser moves the atoms and the cell, with the stress corrected for the finite cutoff."}, "values": {"volume_Å3_per_atom": 20.61, "density_g_per_cm3": 9.48, "formation_energy_eV_per_atom": -0.382, "band_gap_eV": 0.0, "magnetic_order": "none"}, "structure": {"cell": {"a": 3.784, "c": 4.987}, "sites": [["Pt", "1a", 0, 0, 0], ["Se", "2d", "1/3", "2/3", 0.2594]], "relaxed_in": "rev-vdW-DF2", "starting_structure": "a measured one from the Crystallography Open Database", "before_relaxation": {"space_group": "P-3m1", "cell": {"a": 3.731, "c": 5.072}, "sites": [["Pt", "1a", 0, 0, 0], ["Se", "2d", "1/3", "2/3", 0.25]]}}, "measured": ["Measured at an unlisted temperature: a = 3.731 Å and c = 5.072 Å (Zeitschrift für Physikalische Chemie, Abteilung B: Chemie der Elementarprozesse, Aufbau der Materie 2, 349, 1929; COD 1539198). Cells that old were often given in kX units, and so may be 0.2% too short. The relaxed volume is 1.1% larger. In the measured cell, the relaxed fractional coordinates put every atom within 0.05 Å of its measured place."], "notes_on_the_results": {"notes": ["Relaxed PtSe₂: space group P-3m1, 3 atoms in the primitive cell, 20.61 Å³ per atom, 9.48 g/cm³", "Neighbours: Pt has 6 Se at 2.54 Å [PtSe₆ octahedron, angles 84 to 96°]. Se has 3 Pt at 2.54 Å. The shortest Pt–Pt distance is 3.78 Å.", "The strongest bonds, judged by their lengths, form layers, and the shortest contact between those is Se–Se at 3.25 Å.", "Formation energy: −0.382 eV per atom, from fcc Pt (space group Fm-3m) and trigonal Se (space group P3_121).", "Magnetism: no moments. No lower state came from starting with parallel spins.", "Band gap (rev-vdW-DF2): none, so it is a metal. Its electrons could fill whole bands, but these overlap the next by at least 0.75 eV. The density of states at the Fermi level, averaged over about 0.1 eV, is 0.25 per eV per atom."]}, "run_times": {"this_calculation": ["VASP, rev-vdW-DF2 single point, 3 runs (3 atoms, light settings): from 19 s (525 k-points) to 22 s (525 k-points, spin-polarised) on 16 vCPUs, summing to 61 s.", "The learned potential PET-OMat, finite-difference Hessian to precondition DFT's relaxation, 3 runs (3 atoms): 8 to 11 s each on 4 vCPUs (AMD EPYC), summing to 27 s.", "VASP, rev-vdW-DF2 relaxation, 3 runs (3 atoms): from 46 s (384 k-points, 3 steps) to 92 s (2,112 k-points, 3 steps) on 16 vCPUs, summing to 3.4 min.", "VASP, rev-vdW-DF2 single point with band energies (3 atoms, 864 k-points, bands at 227 k-points): 57 s on 16 vCPUs (Intel Xeon).", "Together these used 87 vCPU-minutes."]}}